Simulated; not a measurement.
{"formula": "La2RhCu", "space_group": "P2_1/m", "property": "electric field gradients and quadrupole couplings", "method": {"name": "r²SCAN", "program": "dft", "known_error": "In our tests on 74 crystals, 83 quadrupole couplings of various elements lay typically 10% from the measured ones, and within 25% four times in five, though small ones can be far off."}, "notes": ["The gradients are for atoms at rest. Vzz is the tensor's principal value of largest size. A coupling is the size of eQVzz/h, for the isotope's tabulated quadrupole moment Q (Stone, IAEA, INDC(NDS)-0833, 2021). A site's number counts its element's sites in the structure's order."], "caution": "Some of these results are doubtful; see the notes after them.", "values": {"sites": {"La1": {"Vzz_1e21_V_per_m2": 3.76, "asymmetry": 0.14, "isotope": "139La", "quadrupole_coupling_size_MHz": 18.7, "highest_NQR_line_MHz": 4.01}, "La2": {"Vzz_1e21_V_per_m2": 4.27, "asymmetry": 0.36, "isotope": "139La", "quadrupole_coupling_size_MHz": 21.3, "highest_NQR_line_MHz": 4.5}, "Rh": {"Vzz_1e21_V_per_m2": 4.99, "asymmetry": 0.31}, "Cu": {"Vzz_1e21_V_per_m2": 4.26, "asymmetry": 0.63, "Vzz_axis": "along c", "isotope": "63Cu", "quadrupole_coupling_size_MHz": 22.6, "highest_NQR_line_MHz": 12.1}}}, "structure": {"cell": {"a": 5.883, "b": 4.453, "c": 7.945, "beta": 110.63}, "sites": [["La", "2e", 0.2236, 0.25, 0.4376], ["La", "2e", 0.2321, 0.25, 0.9288], ["Rh", "2e", 0.6693, 0.25, 0.2865], ["Cu", "2e", 0.6466, 0.25, 0.787]], "relaxed_in": "r²SCAN", "starting_structure": "a calculated one from the Alexandria database"}, "ground_state": {"method": "r²SCAN", "program": "dft", "energy_above_hull_meV_per_atom": 16, "magnetic_order": "none"}, "notes_on_the_results": {"notes": ["By Löwdin's projections, Cu's d orbitals hold 9.70 electrons, and dxy + dx²−y² − (dxz + dyz)/2 − dz² is −0.01, with z along the axis of Vzz. These counts move charge from anions to cations, so they compare only between sites with like neighbours, and to about 0.03 electron. A positive imbalance makes Vzz more positive, but uneven p orbitals, which aren't counted, often outweigh it.", "At La1, La2 and Rh, a coarser mesh of k-points may change the gradient by up to a quarter, or by 0.04 × 10²¹ V/m² where it is small."]}, "run_times": {"this_property": ["r²SCAN single point with electric field gradients, 2 runs (8 atoms): 27 s (972 k-points) and 47 s (1,944 k-points) on 16 vCPUs (AMD EPYC).", "r²SCAN single point (8 atoms, 490 k-points): 28 s on 16 vCPUs (AMD EPYC).", "Together these used 27 vCPU-minutes."]}}